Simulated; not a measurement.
{"formula": "Ca3Ag3Ga", "space_group": "C2/m", "property": "electric field gradients and quadrupole couplings", "method": {"name": "r²SCAN", "program": "dft", "known_error": "In our tests on 74 crystals, 83 quadrupole couplings of various elements lay typically 10% from the measured ones, and within 25% four times in five, though small ones can be far off."}, "notes": ["The gradients are for atoms at rest. Vzz is the tensor's principal value of largest size. A coupling is the size of eQVzz/h, for the isotope's tabulated quadrupole moment Q (Stone, IAEA, INDC(NDS)-0833, 2021). A site's number counts its element's sites in the structure's order."], "caution": "Some of these results are doubtful; see the notes after them.", "values": {"sites": {"Ca1": {"Vzz_1e21_V_per_m2": 1.2, "asymmetry": 0.2, "isotope": "43Ca", "quadrupole_coupling_size_MHz": 1.19, "highest_NQR_line_MHz": 0.254}, "Ca2": {"Vzz_1e21_V_per_m2": -0.48, "asymmetry": 0.96, "isotope": "43Ca", "quadrupole_coupling_size_MHz": 0.474, "highest_NQR_line_MHz": 0.092}, "Ca3": {"Vzz_1e21_V_per_m2": -0.74, "asymmetry": 0.61, "isotope": "43Ca", "quadrupole_coupling_size_MHz": 0.728, "highest_NQR_line_MHz": 0.15}, "Ag1": {"Vzz_1e21_V_per_m2": 4.04, "asymmetry": 0.77}, "Ag2": {"Vzz_1e21_V_per_m2": -4.33, "asymmetry": 0.94}, "Ag3": {"Vzz_1e21_V_per_m2": -7.34, "asymmetry": 0.4}, "Ga": {"Vzz_1e21_V_per_m2": 5.29, "asymmetry": 0.08, "Vzz_axis": "at 81° to its shortest bond (to Ag)", "isotope": "69Ga", "quadrupole_coupling_size_MHz": 21.9, "highest_NQR_line_MHz": 10.9}}}, "structure": {"cell": {"a": 11.064, "b": 4.411, "c": 15.29, "beta": 109.5}, "sites": [["Ca", "4i", 0.0331, 0, 0.3883], ["Ca", "4i", 0.1054, 0, 0.9214], ["Ca", "4i", 0.2493, 0, 0.2347], ["Ag", "4i", 0.3612, 0, 0.4585], ["Ag", "4i", 0.3909, 0, 0.9216], ["Ag", "4i", 0.4607, 0, 0.7625], ["Ga", "4i", 0.2569, 0, 0.6051]], "relaxed_in": "r²SCAN", "starting_structure": "a calculated one from the Alexandria database"}, "ground_state": {"method": "r²SCAN", "program": "dft", "energy_above_hull_meV_per_atom": 40, "magnetic_order": "none"}, "notes_on_the_results": {"notes": ["By Löwdin's projections, Ga's p orbital along the axis of Vzz holds 0.87 electrons, and the two across it 0.97 each on average. These counts move charge from anions to cations, so they compare only between sites with like neighbours, and to about 0.03 electron. In our tests an imbalance of under 0.2 electron followed the gradient poorly.", "At Ca1, Ca2, Ca3, Ag1, Ag2 and Ag3, a coarser mesh of k-points may change the gradient by up to a quarter, or by 0.04 × 10²¹ V/m² where it is small.", "Where the asymmetry is near 1, Vzz's sign and axis say little."]}, "run_times": {"this_property": ["r²SCAN single point with electric field gradients, 2 runs (14 atoms): 18 s (288 k-points) and 42 s (640 k-points) on 16 vCPUs (AMD EPYC).", "r²SCAN single point (14 atoms, 288 k-points): 28 s on 16 vCPUs (AMD EPYC).", "Together these used 23 vCPU-minutes."]}}